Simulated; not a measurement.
{"formula": "PdAgAl2", "space_group": "P4/mmm", "property": "plasma frequency and Fermi velocity", "method": {"name": "r²SCAN", "program": "The DFT code and BoltzTraP2 26.3.1", "known_error": "In our tests on 28 metals, its plasma frequencies missed the measured ones by 13% in the median and were mostly too high, most of all in the magnets Fe and FeSn, at 1.7 and 2.6 times the measured."}, "notes": ["BoltzTraP2 interpolated the bands from 312 irreducible k-points. The sums over the Fermi surface are at 300 K, without spin–orbit coupling. The plasma frequency is Drude's, unscreened. All electrons are taken to have one mean free path λ, which isn't calculated. Correlations that make electrons heavier are left out."], "structure": {"cell": {"a": 3.104, "c": 6.266}, "sites": [["Pd", "1a", 0, 0, 0], ["Ag", "1b", 0, 0, 0.5], ["Al", "2h", 0.5, 0.5, 0.2328]], "relaxed_in": "r²SCAN", "starting_structure": "a calculated one from the Alexandria database"}, "values": {"plasma_frequency_eV": 7.4, "rms_fermi_velocity_1e5_m_per_s": 12.6, "resistivity_times_mean_free_path_1e-16_ohm_m2": 11.6, "lowest_plasma_frequency_eV": 6.98, "highest_plasma_frequency_eV": 7.6, "resistivity_times_mean_free_path_along_best_axis_1e-16_ohm_m2": 11.0, "resistivity_times_mean_free_path_along_worst_axis_1e-16_ohm_m2": 13.0}, "ground_state": {"method": "r²SCAN", "program": "dft", "energy_above_hull_meV_per_atom": 66, "magnetic_order": "none"}, "notes_on_the_results": {"notes": ["The plasma frequency is 7.60 eV in the ab plane and 6.98 along c, with a root mean square of 7.40. On their own k-mesh, these sums have 0.20 states per eV and atom at the Fermi level.", "The resistivity times λ is 11.0 × 10⁻¹⁶ Ω m² in the ab plane and 13.0 along c, with a harmonic mean of 11.6."]}, "run_times": {"this_property": ["r²SCAN single point with band energies, 3 runs (4 atoms, 810 k-points): from 8 s (bands at 126 k-points) to 10 s (bands at 320 k-points) on 4 vCPUs (AMD EPYC), summing to 26 s.", "BoltzTraP2, band interpolation and Boltzmann transport, 2 runs (4 atoms, 2 bands): 9 s (312 irreducible k-points) and 11 s (126 irreducible k-points) on 4 vCPUs (Intel Xeon).", "Together these used 3.1 vCPU-minutes."]}}